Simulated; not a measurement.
{"formula": "Rb6I3Br2Cl", "space_group": "C2/m", "property": "relaxed structure and formation energy", "method": {"name": "r²SCAN+rVV10", "program": "dft"}, "notes": ["A learned potential took the relaxation's first steps, and DFT finished it. No distortion of lower symmetry was looked for, except any that an order of spins or orbitals brings, so the crystal may be unstable against one.", "The values with spin–orbit coupling rest on a further run, with no atom moved. All the others leave it out.", "The hull is built from a list of measured and predicted phases of these elements, in the same method. Most of those were relaxed by a learned potential and then loosely by DFT, which in a few left the potential's cell as it was.", "A label such as Rb1 counts that element's sites, in the structure's order.", "The formation energy is relative to bcc Rb, solid I₂, solid Br₂ and Cl₂ molecules.", "Our list of phases has no other structure of this formula, so none was compared.", "The gap of a halide in r²SCAN+rVV10 is typically 25 to 35% too narrow, by our tests.", "With spin–orbit coupling a gap in r²SCAN+rVV10 is usually too narrow, so it needn't be nearer the real one than the gap without."], "structure": {"cell": {"a": 21.654, "b": 4.958, "c": 9.944, "beta": 103.46}, "sites": [["Rb", "4i", 0.1588, 0, 0.591], ["Rb", "4i", 0.1709, 0, 0.0735], ["Rb", "4i", 0.4973, 0, 0.2686], ["I", "2a", 0, 0, 0], ["I", "4i", 0.3316, 0, 0.6653], ["Br", "4i", 0.3345, 0, 0.1681], ["Cl", "2c", 0, 0, 0.5]], "relaxed_in": "r²SCAN+rVV10", "before_relaxation": {"source": "a calculated one from the Alexandria database", "space_group": "C2/m", "cell": {"a": 22.251, "b": 5.066, "c": 10.229, "beta": 103.97}, "sites": [["Rb", "4i", 0.1597, 0, 0.5897], ["Rb", "4i", 0.1704, 0, 0.0744], ["Rb", "4i", 0.497, 0, 0.2675], ["I", "2a", 0, 0, 0], ["I", "4i", 0.3326, 0, 0.6659], ["Br", "4i", 0.3342, 0, 0.1685], ["Cl", "2c", 0, 0, 0.5]]}}, "values": {"formation_energy_eV_per_atom": -1.886, "energy_above_hull_meV_per_atom": 11, "cohesive_energy_eV_per_atom": 3.02, "band_gap_eV": 4.32, "gap_is_direct": true, "least_direct_gap_eV": 4.32, "density_g_per_cm3": 3.48, "volume_Å3_per_atom": 43.26, "magnetic_order": "none", "formation_energy_with_spin_orbit_eV_per_atom": -1.878, "band_gap_with_spin_orbit_eV": 4.02, "least_direct_gap_with_spin_orbit_eV": 4.02, "dimensions_of_bonding": 3, "is_polar": false, "nearest_neighbours_Å": {"Rb–Cl": 3.34, "Rb–Br": 3.43, "Rb–I": 3.6}, "neighbours": {"Rb1": "1 Cl at 3.34 Å, 2 Br at 3.43 Å and 3 I (2 at 3.60 and 1 at 3.64 Å) [RbClBr₂I₃ octahedron, angles 85 to 94°]", "Rb2": "3 Br (2 at 3.44 and 1 at 3.45 Å) and 3 I at 3.60 Å [RbBr₃I₃ octahedron, angles 87 to 93°]", "Rb3": "2 Cl at 3.37 Å, 1 Br at 3.43 Å and 3 I (1 at 3.61 and 2 at 3.66 Å) [RbCl₂BrI₃ octahedron, angles 85 to 95°]", "I1": "6 Rb (2 at 3.60 and 4 at 3.66 Å)", "I2": "6 Rb (4 at 3.60, 1 at 3.61 and 1 at 3.64 Å)", "Br": "6 Rb (3 at 3.43, 2 at 3.44 and 1 at 3.45 Å)", "Cl": "6 Rb (2 at 3.34 and 4 at 3.37 Å)"}, "lowest_mixture_of_other_formulas": [{"formula": "RbI", "space_group": "Fm-3m", "share_of_atoms": 0.5, "formation_energy_eV_per_atom": -1.71, "structure_is_from": "the Materials Project"}, {"formula": "RbBr", "space_group": "Pm-3m", "share_of_atoms": 0.333, "formation_energy_eV_per_atom": -1.985, "structure_is_from": "the Materials Project"}, {"formula": "RbCl", "space_group": "Pm-3m", "share_of_atoms": 0.167, "formation_energy_eV_per_atom": -2.282, "structure_is_from": "the Materials Project"}], "energy_above_that_mixture_meV_per_atom": 11}, "notes_on_the_results": {"notes": ["The RbBr in the mixture lies 3 meV per atom below its usual form, which is in space group Fm-3m (COD 9009737).", "The RbCl in the mixture lies 5 meV per atom below its usual form, which is in space group Fm-3m (COD 9009736).", "No moments survive from a start with parallel spins.", "The band gap is direct, at Γ."], "on_the_method": {"known_error": "On compounds with a large volume per atom in our tests, it missed measured formation enthalpies by 0.06 eV per atom and volumes by 1.7% on average. Its competing phases and elements may have used any of our builds. Put on one zero, their energies agreed within 0.13 meV per atom in nine of ten, but about one magnetic run in fifty ended in another state."}}, "run_times": {"relaxation_and_ground_state": ["The learned potential PET-MAD, first guess at the structure, which DFT may not use (12 atoms): 9 s on 4 vCPUs (AMD EPYC).", "r²SCAN+rVV10 single point, 2 runs (12 atoms): 10 s (15 k-points) and 30 s (24 k-points, spin-polarised) on 4 vCPUs (Intel Xeon).", "r²SCAN+rVV10 relaxation, 2 runs (12 atoms): 16 s (24 k-points, 5 steps) and 21 s (96 k-points, 2 steps) on 16 vCPUs (Intel Xeon).", "r²SCAN+rVV10 single point with band energies (12 atoms, 24 k-points, bands at 60 k-points): 16 s on 16 vCPUs (Intel Xeon).", "r²SCAN+rVV10 single point with band energies (12 atoms, 24 k-points, bands at 5 k-points): 16 s on 4 vCPUs (Intel Xeon).", "r²SCAN+rVV10+SOC single point with band energies, 2 runs (12 atoms, 15 k-points): 7 s (with a search for the band edges over many further k-points) and 22 s (bands at 11 k-points) on 16 vCPUs.", "Together these used 26 vCPU-minutes."]}}